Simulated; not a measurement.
{"formula": "Cu2InGaTe4", "space_group": "I-4", "property": "large polarons", "method": {"name": "r²SCAN+rVV10, by Fröhlich's model and Feynman's solution of it, from the band masses, the Born charges and the vibrations at Γ, with the response to a field in r²SCAN", "program": "dft", "known_error": "In our tests on six simple semiconductors and halides, the electrons' coupling lay within 20% of the value that follows from measurements in five (listed by Devreese, arXiv:cond-mat/0004497) and was half of it in CuCl (whose measured phonon we took from memory), and holes, edges of d or f bands and compounds of Pb, Bi or Po weren't tested."}, "notes": ["Spin–orbit coupling is left out. Where an edge is made of the levels of In or Te, other than s levels, it can change that carrier's mass severalfold, and the other values change with the mass.", "Masses are in electron masses, at the polar phonons' energy from each band edge, and α is the Fröhlich coupling. The model leaves out short-range forces, which can trap a carrier whatever its α.", "The remaining notes are on the crystal's structure and ground state.", "r²SCAN+rVV10 puts Cu's and Ag's filled d levels too high, so such a compound's gap is typically 0.6 to 1.1 eV too narrow, and can close.", "With spin–orbit coupling a gap in r²SCAN+rVV10 is usually too narrow, so it needn't be nearer the real one than the gap without."], "caution": "Some of these results are doubtful; see the notes after them.", "structure": {"cell": {"a": 6.096, "c": 12.202}, "sites": [["Cu", "2a", 0, 0, 0], ["Cu", "2c", 0, 0.5, 0.25], ["In", "2b", 0, 0, 0.5], ["Ga", "2d", 0, 0.5, 0.75], ["Te", "8g", 0.2273, 0.2377, 0.1299]], "relaxed_in": "r²SCAN+rVV10", "starting_structure": "a calculated one from the Materials Project"}, "values": {"electron_frohlich_coupling": 0.084, "electron_polaron_binding_meV": 1.8, "electron_polaron_mass_m_e": 0.07, "hole_frohlich_coupling": 0.211, "hole_polaron_binding_meV": 4.6, "hole_polaron_mass_m_e": 0.45, "mean_longitudinal_polar_phonon_meV": 22}, "ground_state": {"method": "r²SCAN+rVV10", "program": "dft", "energy_above_hull_meV_per_atom": 4, "magnetic_order": "none"}, "notes_on_the_results": {"notes": ["ε∞ is 11.56 and ε₀ is 13.6, and 1/ε∞ − 1/ε₀, as a mean over directions, is 0.0129. The longitudinal polar modes that screen most lie between 18 and 26 meV.", "Electrons, at Γ: the conductivity mass is 0.069, and α uses ⟨√m⟩² = 0.067. Summed over the polar modes, α is 0.08, and with a mean phonon of 22 meV the length √(ħ/2mω) is 51.3 Å. The polaron is bound by 1.8 meV, and its mass is 0.070.", "Holes, at Γ: the conductivity mass is 0.43, and α uses ⟨√m⟩² = 0.42, over 3 bands. Summed over the polar modes, α is 0.21, and with a mean phonon of 22 meV the length √(ħ/2mω) is 20.5 Å. The polaron is bound by 4.6 meV, and its mass is 0.45. By direction and band, the masses run from about 0.074 to 2.6 or more, so one mass stands for them only roughly.", "Each band within 0.12 eV of an edge is calculated out to 0.4 Å⁻¹ from it, and interpolated smoothly between the calculated directions. The conductivity mass is from the carriers' mean squared speed in those bands, by Boltzmann's weights. Their kT is set to two fifths of the phonons' energy, so that a parabolic band's current would be carried at that energy.", "For the coupling and the range of masses, a band is taken as a parabola in each direction, which understates α and the polaron's mass where it flattens further out. Where it doesn't reach the phonons' energy, the parabola is fitted where it comes nearest to that, and is rough. In the coupling, a split-off band counts by its Boltzmann factor at 300 K, or is left out if it's over 0.04 eV away and flat in some direction. A polaron's mass is the conductivity mass times the factor that Feynman's whole solution gives for the ellipsoid that best fits its band.", "With so narrow a calculated gap, ε∞ and a light band's mass can be far off, and the polarons' values with them."]}, "run_times": {"this_property": ["r²SCAN+rVV10 finite-difference Γ-point phonons with their ground state (8 atoms, 200 k-points): 2.4 min on 16 vCPUs (AMD EPYC).", "r²SCAN DFPT permittivity and Born charges with their ground state (8 atoms, 200 k-points, further k-points of its own for the field's response): 10 s on one H100 GPU.", "r²SCAN+rVV10 single point with band energies, 2 runs (8 atoms, 5×5×5 k-mesh): 23 s (bands at 49 k-points) and 77 s (bands at 169 k-points) on 4 vCPUs.", "Together these used 46 vCPU-minutes and 10 s of an H100."]}}